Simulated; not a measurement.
{"formula": "TaMnFe4", "space_group": "F-43m", "property": "plasma frequency and Fermi velocity", "method": {"name": "r²SCAN", "program": "The DFT code and BoltzTraP2 26.3.1", "known_error": "In our tests on 28 metals, its plasma frequencies missed the measured ones by 13% in the median and were mostly too high, most of all in the magnets Fe and FeSn, at 1.7 and 2.6 times the measured."}, "notes": ["BoltzTraP2 interpolated the bands from 104 irreducible k-points. The sums over the Fermi surface are at 300 K, without spin–orbit coupling. The plasma frequency is Drude's, unscreened. All electrons are taken to have one mean free path λ, which isn't calculated. Correlations that make electrons heavier are left out.", "These are the figures of the magnetic order that is given, and can change much with that order.", "The remaining notes are on the crystal's structure and ground state.", "The magnetic orders were compared without spin–orbit coupling, which is strong on Ta, and can change which is lowest.", "r²SCAN can give a metal moments that are too large, or that the real one lacks, and can choose the wrong order."], "values": {"plasma_frequency_eV": 3.36, "rms_fermi_velocity_1e5_m_per_s": 3.47, "resistivity_times_mean_free_path_1e-16_ohm_m2": 16.9, "spin_polarisation_of_current_percent": 23}, "structure": {"cell": {"a": 6.78}, "sites": [["Ta", "4a", 0, 0, 0], ["Mn", "4c", 0.25, 0.25, 0.25], ["Fe", "16e", 0.6244, 0.6244, 0.6244]], "relaxed_in": "r²SCAN", "starting_structure": "a calculated one from the Alexandria database"}, "ground_state": {"method": "r²SCAN", "program": "dft", "energy_above_hull_meV_per_atom": 0, "magnetic_order": "ferrimagnetic"}, "notes_on_the_results": {"notes": ["The mean plasma frequency is 2.64 eV for the majority spin and 2.08 eV for the minority spin, which add in squares. In these sums the two spins have 0.23 and 0.24 states per eV and atom, with root-mean-square velocities of 3.87 and 3.02 × 10⁵ m/s. With one relaxation time, the current's spin polarisation is 23%, in favour of the majority spin."]}, "run_times": {"this_property": ["r²SCAN single point with band energies, 2 runs (6 atoms, 11×11×11 k-mesh, spin-polarised): 25 s (bands at 45 k-points) and 26 s (bands at 104 k-points) on 4 vCPUs (AMD EPYC).", "r²SCAN single point with band energies (6 atoms, 11×11×11 k-mesh, bands at 320 k-points, spin-polarised): 19 s on 16 vCPUs (AMD EPYC).", "BoltzTraP2, band interpolation and Boltzmann transport, 2 runs (6 atoms, 9 bands): 6 s (45 irreducible k-points) and 6 s (104 irreducible k-points) on 4 vCPUs (Intel Xeon).", "Together these used 9.3 vCPU-minutes."]}}